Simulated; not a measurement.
{"formula": "MgCd4S5", "space_group": "R3m", "property": "quasiparticle band gap", "method": {"name": "G₀W₀ from r²SCAN, without phonons or spin–orbit coupling, but for the values that name the coupling", "program": "dft", "known_error": "In our tests on 44 semiconductors without heavy atoms, none an oxide, G₀W₀ from r²SCAN missed the measured band gap by 0.15 eV on average, and was more often too wide."}, "notes": ["For the gap with spin–orbit coupling, each band edge is moved as the coupling moves it in r²SCAN.", "The DFT code gives the quasiparticle levels, and our own scripts extrapolate them in plane waves and k-points and interpolate them onto a denser mesh of k-points."], "structure": {"cell": {"a": 4.108, "c": 50.325}, "sites": [["Mg", "3a", 0, 0, 0], ["Cd", "3a", 0, 0, 0.2], ["Cd", "3a", 0, 0, 0.398], ["Cd", "3a", 0, 0, 0.6008], ["Cd", "3a", 0, 0, 0.7991], ["S", "3a", 0, 0, 0.1497], ["S", "3a", 0, 0, 0.3476], ["S", "3a", 0, 0, 0.5506], ["S", "3a", 0, 0, 0.7488], ["S", "3a", 0, 0, 0.9515]], "relaxed_in": "r²SCAN+rVV10", "starting_structure": "a calculated one from the Alexandria database"}, "values": {"band_gap_eV": 2.69, "gap_type": "direct", "valence_top_at": "Γ", "conduction_bottom_at": "Γ", "least_direct_gap_eV": 2.69, "numerical_error_eV": 0.06, "quasiparticle_weight_at_valence_top": 0.77, "quasiparticle_weight_at_conduction_bottom": 0.81, "gap_between_the_same_states_in_r²SCAN_eV": 1.83, "gap_between_the_same_states_with_bare_exchange_eV": 8.2, "band_gap_with_spin_orbit_eV": 2.67, "least_direct_gap_with_spin_orbit_eV": 2.67}, "ground_state": {"method": "r²SCAN+rVV10", "program": "dft", "energy_above_hull_meV_per_atom": 16, "band_gap_eV": 1.77, "magnetic_order": "none"}, "notes_on_the_results": {"notes": ["G₀W₀ starts from r²SCAN without rVV10, whose gap on this structure is 1.83 eV.", "On 25 k-points, with the screening and the empty bands cut off at 100 eV, G₀W₀'s gap is an unconverged 2.48 eV. Extrapolating the mesh, from 16 and 25 points, changes that by +0.04 eV. Extrapolating the basis, by runs with harder PAW files and cutoffs of up to 260 eV on a coarser mesh, and by a remainder that is fitted to higher cutoffs in small cells, changes it by +0.17 eV. The numerical error is about ±0.06 eV, mostly from the basis.", "Spin–orbit coupling changes r²SCAN's gap by under 0.02 eV."]}, "run_times": {"this_property": ["G₀W₀@r²SCAN quasiparticle energies with their ground state, 5 runs (10 atoms): from 14 s (4 k-points, 617 bands, 100 eV screening cutoff) to 76 s (25 k-points, 617 bands, 100 eV screening cutoff) on 4 vCPUs (AMD EPYC), summing to 3.1 min.", "G₀W₀@r²SCAN quasiparticle energies with their ground state (10 atoms, 4 k-points, 2,394 bands, 260 eV screening cutoff): 40 s on 16 vCPUs (AMD EPYC).", "r²SCAN+rVV10 single point with band energies (10 atoms, 49 k-points, bands at 2 k-points): 14 s on 4 vCPUs (AMD EPYC).", "r²SCAN single point, 2 runs (10 atoms): 7 s (49 k-points) and 14 s (196 k-points) on 4 vCPUs (AMD EPYC).", "r²SCAN single point with band energies, 2 runs (10 atoms, 49 k-points): 8 s (bands at 3 k-points) and 14 s (bands at 28 k-points) on 4 vCPUs (AMD EPYC).", "r²SCAN+SOC single point with band energies (10 atoms, 49 k-points, with a search for the band edges over many further k-points): 15 s on 16 vCPUs (AMD EPYC).", "Together these used 31 vCPU-minutes."]}}